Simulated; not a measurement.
{"film": "amorphous La₂Hf₂O₇", "guest": "Au", "charge": "+1", "method": "Plane-wave PAW DFT in our DFT code, at Γ, in fixed periodic cells with one added atom of the guest. Many starts were proposed by a learned potential, and r²SCAN found every structure here, with a cutoff of 330 eV, coarse grids and a held total spin. Energies are single points at those structures, with a free spin and the program's search for lower electronic states, in r²SCAN, r²SCAN+rVV10 and PBEsol at 570 eV, and in HSE06 and DD-PBE0 at 510 eV. (The cutoffs are smooth, and the program's warnings quote their upper ends, 10% higher.) Another method may prefer another site, spin or path than r²SCAN's. DD-PBE0 is PBE0 with 1/ε∞ of exact exchange, here 0.24. A full shell with a wide gap was tested for a magnetic state only in r²SCAN. There is no spin–orbit coupling, and no thermal or zero-point term. A cell's highest filled and lowest empty Kohn–Sham levels are given where they lie at the guest, shifted for its images, which can put them outside the gap.", "cells": "The film is modelled by 6 periodic cells, with no surface, which were chosen from 8 for a low energy and a wide gap. First the learned potential PET-MAD-S 1.6 quenched them from the melt at a median rate of about 80 K/ps, with springs to keep hot anions from pairing. r²SCAN, in an earlier build of our DFT code, then aged each by keeping whichever of over 100 local disturbances lowered it, and r²SCAN+rVV10 relaxed it to zero stress. This record uses 2 of them.", "check_against_measurements": "This film and charge haven't been checked. In the method's main check, which it missed, singly charged ions' barriers in SiO₂ and As₂Se₃ were about a quarter too low. Six looser comparisons were from 56% too low to 31% too high, and four disputed or doubtful measurements were missed by factors of 2 to 9.", "known_errors": "Cells' barriers scatter by a median 21% of their mean. A missed chain leaves a barrier too high, and a missed site too low. Searched twice as hard from another seed, 11 barriers under 2.8 eV moved by a mean of 7% (37% at worst). Higher ones are usually too high: 11 moved by a mean of 12% (39% at worst), mostly downwards. The RPA, at r²SCAN's structures, differed from 113 full shells' barriers by a mean of 4%, and VASP's r²SCAN from 14 barriers by 1%. In cells four times as large, 9 barriers at charge +1 moved by a mean of 1.4%, and 3 other saddles weren't found again. Real films have rarer and deeper traps, and other defects, than a few small cells do.", "film_alone": {"atoms_in_a_cell": {"Hf": 20, "La": 20, "O": 70}, "density_g_per_cm3": 7.73, "r²SCAN_permittivity_at_Γ_as_a_median_of_three_cells": {"static": 21.91, "optical": 4.13}, "gap_at_Γ_eV": {"r²SCAN": 4.1, "r²SCAN+rVV10": 4.03, "PBEsol": 3.6, "HSE06": 5.19, "DD-PBE0": 5.84}}, "definitions": "A cell's barrier is the highest top on the lowest chain of hops found that takes the guest from its lowest site to a site at least 10 Å away, and counts from the lowest site. The search, in r²SCAN, pulled the guest from the low sites in many directions, ran elastic bands between some of them, converged the saddles that mattered, and relaxed to both sides of each. The other methods were run only at the first site and r²SCAN's one or two highest tops, so they can miss their own highest. It's that atom's own barrier, with no field and no other defect. The charge is the whole cell's, and the barrier has no correction for its images. The film's strain energy is that of its atoms as they stand, with the guest taken away, over the untouched film. Its lasting change compares the last site with the first, each emptied and relaxed. Two of the film's atoms count as bonded up to 0.33 Å over their covalent radii's sum, unless both are Si, Ge, B or P and they share two or more N, O or C neighbours. A bond is listed as broken or made only if their distance also changes by over 0.5 Å, and a metal's contacts with metals, Si or Ge aren't listed.", "this_charge's_mean_energy_over_the_stablest_at_mid-gap_eV": {"r²SCAN": 0.0, "HSE06": 0.0}, "mean_barrier_eV": {"r²SCAN": 2.39, "r²SCAN+rVV10": 2.39, "PBEsol": 2.06, "HSE06": 2.33, "DD-PBE0": 2.34}, "methods_spread_percent_of_r²SCAN's": 14, "methods_agree_on_the_cells'_order": true, "rates": {"about": "log₁₀ of the rate a second of such a move, from each method's mean barrier, with an assumed prefactor of 10¹³ a second, no field, and the film and the charge unchanged. An error of 0.2 eV is 1.5 powers of ten at 400 °C.", "100 °C": {"r²SCAN": -19.3, "r²SCAN+rVV10": -19.3, "PBEsol": -14.8, "HSE06": -18.5, "DD-PBE0": -18.6, "r²SCAN's_slowest_and_fastest_cells": [-21.7, -16.8]}, "400 °C": {"r²SCAN": -4.9, "r²SCAN+rVV10": -4.9, "PBEsol": -2.4, "HSE06": -4.4, "DD-PBE0": -4.5, "r²SCAN's_slowest_and_fastest_cells": [-6.2, -3.5]}}, "by_cell": {"cell 1": {"search": "308 pulls and 11 bands met 132 sites and 24 converged saddles, in 9,600 force calls, of which the last 4,259 gained little or nothing.", "barrier_eV": {"r²SCAN": 2.21, "r²SCAN+rVV10": 2.2, "PBEsol": 1.91, "HSE06": 2.19, "DD-PBE0": 2.2}, "r²SCAN": {"lowest_site": {"film's_bonds_changed": {"broken": {"Hf–O": 1, "La–O": 8}, "made": {"Hf–O": 1, "La–O": 6}}, "neighbours_Å": "O 2.01, O 2.01, La 3.46", "guest's_Bader_charge_e": 0.28, "cell's_moment_μB": 0, "lowest_empty_level": {"over_the_film's_valence_edge_eV": 3.73, "share_on_the_guest": 0.26}, "film's_strain_energy_eV": 0.95, "atoms_within_3.6_Å_of_the_guest_xyz": "O -1.64 -1.00 -0.59; O 1.36 1.23 0.83; O -1.68 2.26 -0.43; O -1.47 0.61 2.67; Hf -2.68 0.63 -1.45; Hf 3.09 0.33 0.26; La -1.98 -1.56 1.97; O 2.99 -1.58 0.48; La 0.87 -2.32 -2.41; Hf -2.23 2.13 1.58; O 2.95 0.82 -1.69; La 0.76 3.45 -0.12"}, "highest_top": {"distance_from_the_lowest_site_Å": 4.9, "film's_bonds_changed_since_then": {"made": {"La–O": 1}}, "neighbours_Å": "O 2.05, O 2.21, O 2.38, O 2.46, La 2.74", "guest's_Bader_charge_e": 0.34, "cell's_moment_μB": 0, "highest_filled_level": {"over_the_film's_valence_edge_eV": 0.31, "share_on_the_guest": 0.34}, "lowest_empty_level": {"over_the_film's_valence_edge_eV": 3.69, "share_on_the_guest": 0.24}, "film's_strain_energy_eV": 1.58, "atoms_within_3.6_Å_of_the_guest_xyz": "O 1.31 -1.53 0.38; O -0.62 2.06 0.50; O -1.68 -0.44 1.62; O -1.78 0.74 -1.52; La 2.48 0.15 -1.17; Hf 0.32 -1.69 2.14; Hf -2.61 1.26 0.61; Hf -0.76 2.55 -1.55; O 1.10 2.21 -1.98; O -1.64 -2.08 -1.79; O 1.30 0.00 3.02; O 1.63 -1.55 -2.66; O -0.90 -3.15 1.28"}, "hops": [{"top_eV": 0.91, "neighbours_at_the_top_Å": "O 2.17, O 2.46, O 2.46, La 2.96, La 3.41", "next_site_eV": 0.17, "neighbours_there_Å": "O 2.03, O 2.07, La 3.05, La 3.38", "guest_moves_Å": 2.3, "film's_largest_move_Å": 0.8, "lesser_sites_passed": 2}, {"top_eV": 1.98, "neighbours_at_the_top_Å": "O 1.98, O 2.17, O 2.32", "next_site_eV": 1.01, "neighbours_there_Å": "O 2.00, O 2.03, Hf 2.71", "guest_moves_Å": 4.3, "film's_largest_move_Å": 0.5, "lesser_sites_passed": 3}, {"top_eV": 2.21, "neighbours_at_the_top_Å": "O 2.05, O 2.21, O 2.38, O 2.46, La 2.74", "next_site_eV": 0.53, "neighbours_there_Å": "O 2.04, O 2.09, La 3.08, La 3.38", "guest_moves_Å": 4.9, "film's_largest_move_Å": 0.5, "lesser_sites_passed": 4}, {"top_eV": 1.76, "top_is": "the highest point of a pull or a band, as no saddle converged", "neighbours_at_the_top_Å": "O 2.12, O 2.21, La 2.90, La 3.31", "next_site_eV": 0.16, "neighbours_there_Å": "O 2.00, O 2.04", "guest_moves_Å": 1.9, "film's_largest_move_Å": 1.1, "lesser_sites_passed": 1}, {"top_eV": 1.68, "neighbours_at_the_top_Å": "O 2.08, O 2.22, O 2.31, La 2.86", "next_site_eV": 0.7, "neighbours_there_Å": "O 2.00, O 2.04, O 2.44, La 3.51", "guest_moves_Å": 4.0, "film's_largest_move_Å": 1.7, "lesser_sites_passed": 4}, {"top_eV": 1.72, "neighbours_at_the_top_Å": "O 2.11, O 2.12, O 2.41", "next_site_eV": 0.31, "neighbours_there_Å": "O 1.99, O 2.02", "guest_moves_Å": 3.5, "film's_largest_move_Å": 1.8, "lesser_sites_passed": 2}], "film's_bonds_changed_at_the_end": {"broken": {"Hf–O": 1, "La–O": 6}, "made": {"La–O": 8}}, "lasting_change_in_the_film_eV": 0.0}}, "cell 2": {"search": "13 paths that a learned potential proposed, 756 pulls and 25 bands met 285 sites and 74 converged saddles, in 24,417 force calls, of which the last 3,863 gained little or nothing. It had gone on from a lower site that was found after it first ended.", "barrier_eV": {"r²SCAN": 2.57, "r²SCAN+rVV10": 2.57, "PBEsol": 2.21, "HSE06": 2.47, "DD-PBE0": 2.49}, "r²SCAN": {"lowest_site": {"film's_bonds_changed": {"broken": {"Hf–O": 2, "La–O": 17}, "made": {"Hf–O": 1, "La–O": 18}}, "neighbours_Å": "O 2.02, O 2.04, La 3.33", "guest's_Bader_charge_e": 0.27, "cell's_moment_μB": 0, "film's_strain_energy_eV": 1.38, "atoms_within_3.6_Å_of_the_guest_xyz": "O -1.59 -1.01 -0.73; O 1.26 0.67 1.45; O 1.42 1.44 -2.01; Hf -2.38 -0.80 1.39; Hf 1.36 -1.25 2.23; O -0.63 -1.87 2.18; O -1.94 2.15 -1.28; O -2.08 1.14 2.11; O 3.04 -0.77 -0.74; La -0.65 3.24 0.47; Hf -0.44 2.13 -2.70; O 1.86 -2.79 1.02; O -0.92 0.26 -3.44"}, "highest_top": {"distance_from_the_lowest_site_Å": 3.2, "film's_bonds_changed_since_then": {"broken": {"La–O": 8}, "made": {"Hf–O": 1, "La–O": 7}}, "neighbours_Å": "O 1.97, O 2.26, O 2.27", "guest's_Bader_charge_e": 0.28, "cell's_moment_μB": 0, "highest_filled_level": {"over_the_film's_valence_edge_eV": 0.53, "share_on_the_guest": 0.34}, "film's_strain_energy_eV": 2.62, "atoms_within_3.6_Å_of_the_guest_xyz": "O 1.25 -0.91 -1.23; O -1.50 1.66 0.33; O -0.73 -0.25 2.14; O 0.41 2.14 -1.66; Hf -2.54 0.19 1.25; Hf 0.52 -2.73 -0.76; La 2.47 1.03 -1.53; O 2.62 1.72 0.89; O -3.25 -0.41 -0.51; La 1.35 0.72 3.00; La 0.09 3.36 0.28; La -1.95 1.87 -2.03; O -1.49 -2.96 -0.96"}, "hops": [{"top_eV": 2.57, "neighbours_at_the_top_Å": "O 1.97, O 2.26, O 2.27", "next_site_eV": 1.76, "neighbours_there_Å": "O 1.94, O 1.98", "guest_moves_Å": 3.5, "film's_largest_move_Å": 1.1, "lesser_sites_passed": 2}, {"top_eV": 2.47, "neighbours_at_the_top_Å": "O 2.05, O 2.12, O 2.35", "next_site_eV": 1.55, "neighbours_there_Å": "O 1.98, O 2.02, Hf 2.82", "guest_moves_Å": 2.1, "film's_largest_move_Å": 0.9, "lesser_sites_passed": 1}, {"top_eV": 2.4, "neighbours_at_the_top_Å": "O 2.09, O 2.21, O 2.50, La 2.91, La 3.59", "next_site_eV": 1.26, "neighbours_there_Å": "O 2.03, O 2.04, O 2.55, Hf 2.84, La 3.07", "guest_moves_Å": 1.3, "film's_largest_move_Å": 1.3, "lesser_sites_passed": 4}, {"top_eV": 2.28, "neighbours_at_the_top_Å": "O 2.07, O 2.14, O 2.26, La 2.94", "next_site_eV": 0.49, "neighbours_there_Å": "O 1.96, O 2.02, La 2.92", "guest_moves_Å": 4.4, "film's_largest_move_Å": 1.2, "lesser_sites_passed": 5}, {"top_eV": 1.49, "neighbours_at_the_top_Å": "O 2.10, O 2.37, O 2.58, La 2.79", "next_site_eV": 0.33, "neighbours_there_Å": "O 2.00, O 2.02, La 2.87, La 3.51", "guest_moves_Å": 2.0, "film's_largest_move_Å": 1.6, "lesser_sites_passed": 1}, {"top_eV": 2.37, "neighbours_at_the_top_Å": "O 2.05, O 2.18, O 2.59, La 2.84, La 2.89, La 3.12", "next_site_eV": 1.65, "neighbours_there_Å": "O 2.05, O 2.08, La 2.86, La 3.01, La 3.17", "guest_moves_Å": 3.7, "film's_largest_move_Å": 1.0, "lesser_sites_passed": 2}], "film's_bonds_changed_at_the_end": {"broken": {"Hf–O": 1, "La–O": 16}, "made": {"La–O": 14}}, "lasting_change_in_the_film_eV": -0.42}}}, "run_times": ["further relaxations at one charge, in r²SCAN at the searches' cutoff, in our DFT code, 2 runs (111 atoms): 86 to 97 s each on one H100.", "a stretch of the search for hops, in r²SCAN at the searches' cutoff, in our DFT code, 6 runs (111 atoms): 424 to 1,406 s each on one H100.", "bands that could complete a lower chain, in r²SCAN at the searches' cutoff, in our DFT code, 4 runs (111 atoms): 29 to 50 s each on one H100.", "single points in r²SCAN, with the search for lower states, in our DFT code, 9 runs (110 to 111 atoms): 241 to 1,163 s each on 8 vCPUs (AMD EPYC 9755).", "single points in r²SCAN, then r²SCAN+rVV10, then PBEsol, with the search for lower states, in our DFT code, 5 runs (111 atoms): 322 to 390 s each on 8 vCPUs (AMD EPYC 9755).", "single points in HSE06, then DD-PBE0, with the search for lower states, in our DFT code, 5 runs (111 atoms): 22 to 55 s each on one H100.", "relaxations of the film with the guest taken out, in r²SCAN at the searches' cutoff, in our DFT code, 3 runs (110 atoms): 610 to 956 s each on 4 vCPUs (AMD EPYC 9755).", "searches for saddles and their ends with a learned potential, and not DFT, 4 runs (111 atoms): 206 to 427 s each on one shared H100.", "saddles from proposed paths, in r²SCAN at the searches' cutoff, in our DFT code, 2 runs (111 atoms): 68 to 207 s each on one H100."]}